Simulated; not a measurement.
{"formula": "CsTlSnBr6", "space_group": "P312", "property": "electric field gradients and quadrupole couplings", "method": {"name": "r²SCAN+rVV10", "program": "dft", "known_error": "In our tests on 74 crystals, 83 quadrupole couplings of various elements lay typically 10% from the measured ones, and within 25% four times in five, though small ones can be far off."}, "notes": ["The gradients are for atoms at rest. Vzz is the tensor's principal value of largest size. A coupling is the size of eQVzz/h, for the isotope's tabulated quadrupole moment Q (Stone, IAEA, INDC(NDS)-0833, 2021).", "Spin–orbit coupling is left out, which can move the gradients at and beside Tl and Sn. In our tests it moved some heavy elements' by next to nothing, and Bi's in Bi₂Se₃ by over half.", "We haven't compared a gradient at Tl with measurement, so the known error doesn't cover it.", "The remaining notes are on the crystal's structure and ground state.", "Without spin–orbit coupling, the gap in r²SCAN+rVV10 of a halide of Tl or Pb is typically about 10% too narrow."], "values": {"sites": {"Cs": {"Vzz_1e21_V_per_m2": -0.196, "asymmetry": 0.0, "isotope": "133Cs", "quadrupole_coupling_size_MHz": 0.016, "highest_NQR_line_MHz": 0.003}, "Tl": {"Vzz_1e21_V_per_m2": 7.07, "asymmetry": 0.0}, "Sn": {"Vzz_1e21_V_per_m2": -0.043, "asymmetry": 0.0}, "Br": {"Vzz_1e21_V_per_m2": 38.6, "asymmetry": 0.16, "Vzz_axis": "towards a neighbouring Sn", "isotope": "79Br", "quadrupole_coupling_size_MHz": 288, "highest_NQR_line_MHz": 145}}}, "structure": {"cell": {"a": 7.997, "c": 6.821}, "sites": [["Cs", "1a", 0, 0, 0], ["Tl", "1d", "1/3", "2/3", 0.5], ["Sn", "1f", "2/3", "1/3", 0.5], ["Br", "6l", 0.4051, 0.0617, 0.7241]], "relaxed_in": "r²SCAN+rVV10", "starting_structure": "a calculated one from the Alexandria database"}, "ground_state": {"method": "r²SCAN+rVV10", "program": "dft", "energy_above_hull_meV_per_atom": 123, "magnetic_order": "none"}, "notes_on_the_results": {"notes": ["By Löwdin's projections, Br's p orbital along the axis of Vzz holds 1.55 electrons, and the two across it 1.90 each on average. These counts move charge from anions to cations, so they compare only between sites with like neighbours, and to about 0.03 electron. In our tests such counts followed large changes of a gradient, but not always those of about 10%."]}, "run_times": {"this_property": ["r²SCAN+rVV10 single point with electric field gradients (9 atoms, 150 k-points): 56 s on 4 vCPUs (Intel Xeon).", "r²SCAN+rVV10 single point (9 atoms, 150 k-points): 44 s on 4 vCPUs (Intel Xeon).", "Together these used 6.7 vCPU-minutes."]}}